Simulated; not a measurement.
{"material": "Al₀.₈₁₂₅Ga₀.₁₈₇₅As/Si₀.₀₉₃₇₅Ge₀.₉₀₆₂₅ on Ge(110)", "family": "junctions between semiconductors of different families", "design": {"substrate": "Ge", "face": "110", "first": "Al0.8125Ga0.1875As", "second": "Si0.09375Ge0.90625"}, "junction": "Al₀.₈₁₂₅Ga₀.₁₈₇₅As/Si₀.₀₉₃₇₅Ge₀.₉₀₆₂₅ on Ge(110)", "substrate": "Ge", "face": "110", "method": "VASP. Each layer is strained to the substrate's lattice and relaxed in r²SCAN+rVV10. Its band edges are HSE06's, plus the shift that spin–orbit coupling gives the valence edge in r²SCAN. A superlattice of the two, relaxed in r²SCAN, lines them up. An alloy's conduction edge is the centre of its lowest unfolded valley. Its valence edge comes from the centre of its cell's three top levels, split again by the standard three-band formula, with its parents' calculated splitting under this strain and the cell's own strength of spin–orbit coupling.", "check_against_measurements": {"summary": "Against 14 measured junctions between families, the barrier for holes missed by 0.38 eV on average and by up to 0.75. Ten have germanium or its tin alloy as one side, six of them from one laboratory, and all ten steps came out too large in size. Only two join a III–V to a II–VI, and both came out about 0.2 eV too small. The other two, with silicon and copper chloride, came out 0.6 eV too small, and silicon-rich layers were left out of these rules after that was seen. Ten were measured on (001), where the offset depends on the interface's make-up, and all were calculated on (110). Barriers for electrons missed by 0.34 on average, their changes were no better than predicting none, and the gaps weren't scored.", "properties": {"barrier for holes": {"bar": "missed, with values 0.38 eV off on average against a bar of 0.34, though its error in a change is 0.17 where predicting no change has 0.49", "least_change_taken_as_resolved": "0.65 eV"}}, "failed": {"barrier for electrons": "an error in a change of 0.34 eV, against a bar of 0.17 and 0.33 for predicting no change"}}, "limits": "The atoms are at rest and the interfaces abrupt. Each layer is taken as coherent and uniform, whether or not it could be grown so. This method's gaps are mostly too small, by up to about 0.3 eV in cubic III–V compounds, 0.5 in cubic II–VI ones and 0.9 in ZnO, so it can close a narrow gap that is really open. Real interfaces between families mix and dope each other, which is left out. Against the centre of the top levels in cells of 256 atoms, in r²SCAN without spin–orbit coupling, an alloy's valence edge was mostly within 0.04 eV, but up to 0.12 too low in alloys of very unlike anions, whose highest, partly localised level lay up to 0.18 above it. The small cell also mixes the valleys, so the conduction edge can lie 0.3 eV above the cell's lowest level, and is then uncertain by about 0.1.", "definition": "A barrier is the step in energy that a carrier meets in passing from the first layer into the second, as the mean of the superlattice's two interfaces. For electrons it is the second layer's conduction edge less the first's, and for holes the first layer's valence edge less the second's.", "barriers_eV": {"HSE06": {"electrons": -0.124, "holes": -1.104}, "HSE06 with spin–orbit coupling": {"electrons": -0.124, "holes": -1.086}}, "alignment_as_calculated": "of type I, with both carriers in the second layer, though its smaller barrier is near enough to zero for the method's error to change the type", "first_layer": {"material": "Al0.8125Ga0.1875As", "cell": "one special quasirandom structure of 32 atoms", "unstrained_a_by_Vegards_law_A": 5.663, "mean_strain_in_plane_percent": -0.23, "strain_along_growth_axis_percent": 0.16, "mean_tensile_stress_in_plane_GPa": -0.4, "mean_bond_lengths_A": {"Al–As": 2.449, "Ga–As": 2.452}, "band_gap_eV": {"HSE06": 2.054, "HSE06 with spin–orbit coupling": 1.959}, "HSE06_valleys_above_conduction_edge_eV": {"X": [0.02, 0.02, 0.0], "Δ": [0.13, 0.13, 0.12], "Γ": [0.53], "L": [0.62, 0.62, 0.58, 0.58]}, "splitting_of_top_two_valence_bands_from_its_parents_under_this_strain_eV": 0.02, "small_cells_own_highest_level_above_the_valence_edge_eV": -0.001, "structure_before_relaxing": {"cell_A": [[7.99, 0.0, 0.0], [0.0, 11.3, 0.0], [0.0, 0.0, 8.02]], "symbols": ["Al", "As", "Al", "As", "Al", "As", "Al", "As", "Al", "As", "Al", "As", "Al", "As", "Al", "As", "Al", "As", "Al", "As", "Ga", "As", "Ga", "As", "Al", "As", "Al", "As", "Ga", "As", "Al", "As"], "positions_A": [[0.0, 0.0, 1.002], [0.0, 1.412, 3.007], [1.998, 2.825, 3.007], [1.998, 4.238, 1.002], [0.0, 0.0, 5.012], [0.0, 1.412, 7.017], [1.998, 2.825, 7.017], [1.998, 4.238, 5.012], [0.0, 5.65, 1.002], [0.0, 7.062, 3.007], [1.998, 8.475, 3.007], [1.998, 9.888, 1.002], [0.0, 5.65, 5.012], [0.0, 7.062, 7.017], [1.998, 8.475, 7.017], [1.998, 9.888, 5.012], [3.995, 0.0, 1.002], [3.995, 1.412, 3.007], [5.993, 2.825, 3.007], [5.993, 4.238, 1.002], [3.995, 0.0, 5.012], [3.995, 1.412, 7.017], [5.993, 2.825, 7.017], [5.993, 4.238, 5.012], [3.995, 5.65, 1.002], [3.995, 7.062, 3.007], [5.993, 8.475, 3.007], [5.993, 9.888, 1.002], [3.995, 5.65, 5.012], [3.995, 7.062, 7.017], [5.993, 8.475, 7.017], [5.993, 9.888, 5.012]]}, "structure_after_relaxing": {"cell_A": [[7.99, 0.0, 0.0], [0.0, 11.3, 0.0], [0.0, 0.0, 8.021]], "symbols": ["Al", "As", "Al", "As", "Al", "As", "Al", "As", "Al", "As", "Al", "As", "Al", "As", "Al", "As", "Al", "As", "Al", "As", "Ga", "As", "Ga", "As", "Al", "As", "Al", "As", "Ga", "As", "Al", "As"], "positions_A": [[-0.001, 0.002, 1.003], [0.0, 1.413, 3.009], [1.998, 2.826, 3.009], [1.998, 4.235, 1.003], [-0.002, 0.005, 5.013], [0.002, 1.411, 7.018], [1.998, 2.83, 7.018], [1.995, 4.236, 5.013], [0.001, 5.651, 1.001], [-0.001, 7.061, 3.009], [1.998, 8.476, 3.009], [1.998, 9.886, 1.002], [0.001, 5.654, 5.015], [0.0, 7.063, 7.019], [1.999, 8.476, 7.018], [1.995, 9.887, 5.014], [3.997, -0.001, 1.004], [3.995, 1.412, 3.006], [5.992, 2.823, 3.008], [5.992, 4.236, 1.005], [3.996, 0.002, 5.013], [3.992, 1.411, 7.021], [5.991, 2.826, 7.017], [5.996, 4.236, 5.011], [3.995, 5.648, 1.001], [3.996, 7.061, 3.006], [5.992, 8.476, 3.009], [5.992, 9.884, 1.003], [3.995, 5.65, 5.015], [3.995, 7.063, 7.021], [5.992, 8.476, 7.018], [5.995, 9.885, 5.014]]}}, "second_layer": {"material": "Si0.09375Ge0.90625", "cell": "one special quasirandom structure of 32 atoms", "unstrained_a_by_Vegards_law_A": 5.63, "mean_strain_in_plane_percent": 0.36, "strain_along_growth_axis_percent": -0.21, "mean_tensile_stress_in_plane_GPa": 0.7, "mean_bond_lengths_A": {"Ge–Ge": 2.449, "Si–Ge": 2.413, "Si–Si": 2.373}, "band_gap_eV": {"HSE06": 0.825, "HSE06 with spin–orbit coupling": 0.749}, "HSE06_valleys_above_conduction_edge_eV": {"L": [0.02, 0.0, 0.06, 0.07], "Δ": [0.18, 0.18, 0.19], "Γ": [0.26], "X": [0.32, 0.34, 0.31]}, "splitting_of_top_two_valence_bands_from_its_parents_under_this_strain_eV": 0.029, "small_cells_own_highest_level_above_the_valence_edge_eV": 0.006, "structure_before_relaxing": {"cell_A": [[7.99, 0.0, 0.0], [0.0, 11.3, 0.0], [0.0, 0.0, 7.945]], "symbols": ["Si", "Si", "Ge", "Ge", "Ge", "Ge", "Si", "Ge", "Ge", "Ge", "Ge", "Ge", "Ge", "Ge", "Ge", "Ge", "Ge", "Ge", "Ge", "Ge", "Ge", "Ge", "Ge", "Ge", "Ge", "Ge", "Ge", "Ge", "Ge", "Ge", "Ge", "Ge"], "positions_A": [[0.0, 0.0, 0.993], [0.0, 1.412, 2.979], [1.998, 2.825, 2.979], [1.998, 4.238, 0.993], [0.0, 0.0, 4.966], [0.0, 1.412, 6.952], [1.998, 2.825, 6.952], [1.998, 4.238, 4.966], [0.0, 5.65, 0.993], [0.0, 7.062, 2.979], [1.998, 8.475, 2.979], [1.998, 9.888, 0.993], [0.0, 5.65, 4.966], [0.0, 7.062, 6.952], [1.998, 8.475, 6.952], [1.998, 9.888, 4.966], [3.995, 0.0, 0.993], [3.995, 1.412, 2.979], [5.993, 2.825, 2.979], [5.993, 4.238, 0.993], [3.995, 0.0, 4.966], [3.995, 1.412, 6.952], [5.993, 2.825, 6.952], [5.993, 4.238, 4.966], [3.995, 5.65, 0.993], [3.995, 7.062, 2.979], [5.993, 8.475, 2.979], [5.993, 9.888, 0.993], [3.995, 5.65, 4.966], [3.995, 7.062, 6.952], [5.993, 8.475, 6.952], [5.993, 9.888, 4.966]]}, "structure_after_relaxing": {"cell_A": [[7.99, 0.0, 0.0], [0.0, 11.3, 0.0], [0.0, 0.0, 7.946]], "symbols": ["Si", "Si", "Ge", "Ge", "Ge", "Ge", "Si", "Ge", "Ge", "Ge", "Ge", "Ge", "Ge", "Ge", "Ge", "Ge", "Ge", "Ge", "Ge", "Ge", "Ge", "Ge", "Ge", "Ge", "Ge", "Ge", "Ge", "Ge", "Ge", "Ge", "Ge", "Ge"], "positions_A": [[0.004, 0.025, 1.015], [0.001, 1.393, 2.954], [1.967, 2.795, 2.975], [1.994, 4.211, 0.97], [0.004, 0.026, 4.944], [0.027, 1.415, 6.98], [1.993, 2.818, 6.956], [1.989, 4.205, 4.988], [0.005, 5.642, 0.989], [0.005, 7.058, 2.98], [1.993, 8.479, 2.976], [1.966, 9.918, 0.998], [0.005, 5.641, 4.97], [-0.0, 7.065, 6.952], [1.988, 8.486, 6.957], [1.992, 9.895, 4.962], [3.99, 0.004, 0.99], [3.995, 1.415, 2.979], [6.024, 2.794, 2.975], [5.997, 4.234, 0.996], [3.99, 0.004, 4.97], [3.968, 1.437, 6.953], [5.997, 2.817, 6.956], [6.002, 4.227, 4.962], [3.991, 5.636, 0.993], [3.991, 7.064, 2.975], [5.997, 8.479, 2.976], [6.023, 9.924, 0.994], [3.991, 5.635, 4.966], [3.995, 7.071, 6.957], [6.002, 8.486, 6.957], [5.997, 9.902, 4.967]]}}, "superlattice_before_relaxing": {"cell_A": [[7.99, 0.0, 0.0], [0.0, 11.3, 0.0], [0.0, 0.0, 31.934]], "symbols": ["Al", "As", "Al", "As", "Al", "As", "Al", "As", "Al", "As", "Al", "As", "Al", "As", "Al", "As", "Al", "As", "Al", "As", "Ga", "As", "Ga", "As", "Al", "As", "Al", "As", "Ga", "As", "Al", "As", "Al", "As", "Al", "As", "Al", "As", "Al", "As", "Al", "As", "Al", "As", "Al", "As", "Al", "As", "Al", "As", "Al", "As", "Ga", "As", "Ga", "As", "Al", "As", "Al", "As", "Ga", "As", "Al", "As", "Si", "Si", "Ge", "Ge", "Ge", "Ge", "Si", "Ge", "Ge", "Ge", "Ge", "Ge", "Ge", "Ge", "Ge", "Ge", "Ge", "Ge", "Ge", "Ge", "Ge", "Ge", "Ge", "Ge", "Ge", "Ge", "Ge", "Ge", "Ge", "Ge", "Ge", "Ge", "Si", "Si", "Ge", "Ge", "Ge", "Ge", "Si", "Ge", "Ge", "Ge", "Ge", "Ge", "Ge", "Ge", "Ge", "Ge", "Ge", "Ge", "Ge", "Ge", "Ge", "Ge", "Ge", "Ge", "Ge", "Ge", "Ge", "Ge", "Ge", "Ge", "Ge", "Ge"], "positions_A": [[7.989, 0.002, 1.003], [0.0, 1.413, 3.009], [1.998, 2.826, 3.009], [1.998, 4.235, 1.003], [7.989, 0.005, 5.013], [0.002, 1.411, 7.018], [1.998, 2.83, 7.018], [1.995, 4.236, 5.013], [0.001, 5.651, 1.001], [7.989, 7.061, 3.009], [1.998, 8.476, 3.009], [1.998, 9.886, 1.002], [0.001, 5.654, 5.015], [0.0, 7.063, 7.019], [1.999, 8.476, 7.018], [1.995, 9.887, 5.014], [3.997, 11.299, 1.004], [3.995, 1.412, 3.006], [5.992, 2.823, 3.008], [5.992, 4.236, 1.005], [3.996, 0.002, 5.013], [3.992, 1.411, 7.021], [5.991, 2.826, 7.017], [5.996, 4.236, 5.011], [3.995, 5.648, 1.001], [3.996, 7.061, 3.006], [5.992, 8.476, 3.009], [5.992, 9.884, 1.003], [3.995, 5.65, 5.015], [3.995, 7.063, 7.021], [5.992, 8.476, 7.018], [5.995, 9.885, 5.014], [7.989, 0.002, 9.025], [0.0, 1.413, 11.03], [1.998, 2.826, 11.03], [1.998, 4.235, 9.024], [7.989, 0.005, 13.034], [0.002, 1.411, 15.04], [1.998, 2.83, 15.039], [1.995, 4.236, 13.034], [0.001, 5.651, 9.023], [7.989, 7.061, 11.03], [1.998, 8.476, 11.03], [1.998, 9.886, 9.023], [0.001, 5.654, 13.037], [0.0, 7.063, 15.04], [1.999, 8.476, 15.039], [1.995, 9.887, 13.036], [3.997, 11.299, 9.025], [3.995, 1.412, 11.027], [5.992, 2.823, 11.03], [5.992, 4.236, 9.026], [3.996, 0.002, 13.035], [3.992, 1.411, 15.043], [5.991, 2.826, 15.039], [5.996, 4.236, 13.032], [3.995, 5.648, 9.023], [3.996, 7.061, 11.027], [5.992, 8.476, 11.031], [5.992, 9.884, 9.024], [3.995, 5.65, 13.036], [3.995, 7.063, 15.043], [5.992, 8.476, 15.04], [5.995, 9.885, 13.035], [0.004, 0.025, 17.058], [0.001, 1.393, 18.997], [1.967, 2.795, 19.018], [1.994, 4.211, 17.013], [0.004, 0.026, 20.987], [0.027, 1.415, 23.023], [1.993, 2.818, 22.999], [1.989, 4.205, 21.031], [0.005, 5.642, 17.032], [0.005, 7.058, 19.022], [1.993, 8.479, 19.019], [1.966, 9.918, 17.041], [0.005, 5.641, 21.013], [7.99, 7.065, 22.995], [1.988, 8.486, 23.0], [1.992, 9.895, 21.005], [3.99, 0.004, 17.033], [3.995, 1.415, 19.022], [6.024, 2.794, 19.017], [5.997, 4.234, 17.039], [3.99, 0.004, 21.013], [3.968, 1.437, 22.996], [5.997, 2.817, 22.999], [6.002, 4.227, 21.005], [3.991, 5.636, 17.036], [3.991, 7.064, 19.018], [5.997, 8.479, 19.019], [6.023, 9.924, 17.037], [3.991, 5.635, 21.009], [3.995, 7.071, 23.0], [6.002, 8.486, 23.0], [5.997, 9.902, 21.01], [0.004, 0.025, 25.004], [0.001, 1.393, 26.943], [1.967, 2.795, 26.963], [1.994, 4.211, 24.959], [0.004, 0.026, 28.932], [0.027, 1.415, 30.968], [1.993, 2.818, 30.945], [1.989, 4.205, 28.977], [0.005, 5.642, 24.977], [0.005, 7.058, 26.968], [1.993, 8.479, 26.964], [1.966, 9.918, 24.987], [0.005, 5.641, 28.959], [7.99, 7.065, 30.941], [1.988, 8.486, 30.946], [1.992, 9.895, 28.951], [3.99, 0.004, 24.978], [3.995, 1.415, 26.968], [6.024, 2.794, 26.963], [5.997, 4.234, 24.985], [3.99, 0.004, 28.958], [3.968, 1.437, 30.942], [5.997, 2.817, 30.944], [6.002, 4.227, 28.95], [3.991, 5.636, 24.982], [3.991, 7.064, 26.964], [5.997, 8.479, 26.964], [6.023, 9.924, 24.982], [3.991, 5.635, 28.954], [3.995, 7.071, 30.945], [6.002, 8.486, 30.945], [5.997, 9.902, 28.955]]}, "superlattice_after_relaxing": {"cell_A": [[7.99, 0.0, 0.0], [0.0, 11.3, 0.0], [0.0, 0.0, 31.934]], "symbols": ["Al", "As", "Al", "As", "Al", "As", "Al", "As", "Al", "As", "Al", "As", "Al", "As", "Al", "As", "Al", "As", "Al", "As", "Ga", "As", "Ga", "As", "Al", "As", "Al", "As", "Ga", "As", "Al", "As", "Al", "As", "Al", "As", "Al", "As", "Al", "As", "Al", "As", "Al", "As", "Al", "As", "Al", "As", "Al", "As", "Al", "As", "Ga", "As", "Ga", "As", "Al", "As", "Al", "As", "Ga", "As", "Al", "As", "Si", "Si", "Ge", "Ge", "Ge", "Ge", "Si", "Ge", "Ge", "Ge", "Ge", "Ge", "Ge", "Ge", "Ge", "Ge", "Ge", "Ge", "Ge", "Ge", "Ge", "Ge", "Ge", "Ge", "Ge", "Ge", "Ge", "Ge", "Ge", "Ge", "Ge", "Ge", "Si", "Si", "Ge", "Ge", "Ge", "Ge", "Si", "Ge", "Ge", "Ge", "Ge", "Ge", "Ge", "Ge", "Ge", "Ge", "Ge", "Ge", "Ge", "Ge", "Ge", "Ge", "Ge", "Ge", "Ge", "Ge", "Ge", "Ge", "Ge", "Ge", "Ge", "Ge"], "positions_A": [[7.996, -0.033, 0.992], [-0.001, 1.329, 3.034], [1.998, 2.733, 3.008], [1.998, 4.158, 0.992], [7.988, -0.074, 5.033], [0.003, 1.334, 7.034], [1.997, 2.754, 7.01], [1.994, 4.159, 5.003], [0.001, 5.604, 1.01], [7.99, 6.978, 3.039], [1.998, 8.387, 3.022], [1.998, 9.831, 1.035], [0.001, 5.577, 5.036], [0.0, 6.988, 7.031], [1.998, 8.401, 7.018], [1.994, 9.81, 5.016], [3.989, 11.267, 1.006], [3.995, 1.328, 3.039], [5.991, 2.736, 3.023], [5.992, 4.182, 1.037], [3.996, -0.077, 5.036], [3.992, 1.336, 7.034], [5.991, 2.75, 7.017], [5.996, 4.161, 5.015], [3.993, 5.605, 1.002], [3.993, 6.976, 3.031], [5.991, 8.389, 3.011], [5.992, 9.844, 1.026], [3.996, 5.573, 5.035], [3.994, 6.988, 7.035], [5.992, 8.399, 7.016], [5.995, 9.806, 5.011], [7.989, -0.073, 9.04], [-0.0, 1.336, 11.05], [1.999, 2.748, 11.015], [1.997, 4.158, 9.013], [7.987, -0.087, 13.048], [-0.006, 1.34, 15.062], [1.994, 2.778, 15.039], [1.993, 4.151, 13.012], [0.0, 5.573, 9.027], [7.99, 6.984, 11.03], [1.999, 8.396, 11.012], [1.998, 9.812, 9.016], [-0.001, 5.563, 13.024], [0.001, 7.011, 15.004], [1.99, 8.449, 15.041], [1.995, 9.804, 13.005], [3.997, 11.221, 9.03], [3.995, 1.337, 11.026], [5.991, 2.746, 11.018], [5.993, 4.16, 9.021], [3.997, -0.085, 13.026], [4.0, 1.364, 15.008], [5.992, 2.8, 15.063], [5.997, 4.151, 13.012], [3.995, 5.569, 9.029], [3.995, 6.981, 11.031], [5.991, 8.395, 11.012], [5.993, 9.81, 9.015], [3.997, 5.565, 13.041], [3.995, 7.024, 15.027], [6.001, 8.448, 15.044], [5.994, 9.8, 13.005], [-0.001, 0.057, 17.091], [0.003, 1.482, 18.984], [1.964, 2.888, 19.03], [1.995, 4.253, 17.004], [0.005, 0.109, 20.971], [0.03, 1.495, 23.009], [1.992, 2.898, 23.009], [1.99, 4.283, 21.045], [0.004, 5.67, 17.068], [0.002, 7.156, 19.014], [1.994, 8.577, 19.013], [1.954, 9.952, 16.992], [0.007, 5.722, 21.0], [7.99, 7.146, 22.986], [1.989, 8.568, 23.004], [1.992, 9.976, 21.008], [3.997, 0.015, 17.066], [3.993, 1.508, 19.003], [6.027, 2.882, 19.019], [5.996, 4.262, 17.004], [3.99, 0.088, 20.997], [3.966, 1.519, 22.986], [5.999, 2.897, 23.003], [6.002, 4.307, 21.008], [3.991, 5.664, 17.078], [3.994, 7.163, 19.012], [5.998, 8.578, 19.025], [6.037, 9.948, 17.0], [3.991, 5.715, 20.997], [3.996, 7.152, 22.989], [6.002, 8.57, 23.006], [5.998, 9.987, 21.017], [0.005, 0.109, 24.989], [0.002, 1.474, 26.921], [1.965, 2.875, 26.974], [1.994, 4.289, 24.967], [0.005, 0.125, 28.908], [0.038, 1.463, 30.962], [1.997, 2.857, 30.912], [1.99, 4.297, 28.986], [0.006, 5.722, 24.97], [0.005, 7.14, 26.96], [1.994, 8.563, 26.973], [1.965, 10.001, 24.992], [0.007, 5.738, 28.956], [7.99, 7.087, 30.988], [1.995, 8.497, 30.897], [1.992, 9.993, 28.959], [3.991, 0.086, 24.97], [3.994, 1.496, 26.96], [6.026, 2.874, 26.973], [5.997, 4.314, 24.991], [3.99, 0.102, 28.959], [3.957, 1.468, 30.988], [5.994, 2.841, 30.903], [6.001, 4.325, 28.956], [3.991, 5.717, 24.972], [3.991, 7.148, 26.951], [5.998, 8.564, 26.974], [6.026, 10.008, 24.989], [3.989, 5.727, 28.939], [3.996, 7.087, 30.972], [5.995, 8.499, 30.895], [5.998, 10.0, 28.963]]}, "run_times": ["r²SCAN+rVV10 relaxation of a strained layer in VASP, 2 runs (32 atoms): 549 to 2,085 s each on 16 vCPUs (AMD EPYC).", "r²SCAN and HSE06 levels of a strained layer in VASP, 2 runs (32 atoms): 545 to 5,006 s each on 16 vCPUs (AMD EPYC, Intel Xeon).", "r²SCAN levels of a strained layer, without and with spin–orbit coupling, in VASP, 2 runs (32 atoms): 432 to 1,039 s each on 16 vCPUs (AMD EPYC).", "r²SCAN relaxation of the superlattice in VASP (128 atoms): 1,515 s on 60 vCPUs (AMD EPYC)."]}